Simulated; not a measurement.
{"property": "core-level binding energies and their shifts (XPS)", "surface": "dried amorphous SiO₂, with strained, exposed Si and 1.4 free OH per nm²", "species": "C4F6 (hexafluorobutadiene), after a reaction on the surface. 1 of its C is bonded to 1 O of the surface; 1 of its C is bonded to 1 Si of the surface. It has gone into one of the slab's bonds. Within the slab 1 Si–O bond opened.", "series": ["Core levels of the products of the adsorption of the fluorocarbons on dried amorphous SiO₂, with strained, exposed Si and 1.4 free OH per nm², changing the carbon frame", "Core levels of the products of the adsorption of C4F6 on amorphous SiO₂, changing how the surface is ended"], "slab": "The slab was cut from a glass that the learned potential PET-MAD-S 1.6 quenched from the melt, and that r²SCAN+rVV10 relaxed to zero stress. Its lower part is held, and the cut bonds there are capped with H or OH. That potential chose which silanols to condense, and annealed the top, and r²SCAN+rVV10 then chose among several forms. Here its cell has 58 O, 29 Si, 8 H, 6 F and 4 C in all, on 1.45 nm², which makes 0.69 of the added species per nm². This is one patch of 1.5 nm² of one glass, whose sites differ from each other and from other patches'. It has strained small rings, and hollows about 5 Å deep. Its two silanols are a vicinal pair, with no hydrogen bond. One top Si is strongly flattened, and may be unusually reactive. The clean face is metastable, as a rearranged form of a slab of 95 atoms lies about 2.4 eV lower in r²SCAN+rVV10.", "definition": "A binding energy is the energy that takes one electron out of that atom's core shell, with the other electrons relaxed and the nuclei held, as in the main line of an X-ray photoelectron spectrum (XPS). It counts from the clean face's vacuum level, with the substrate's own lines held where they are on the clean face, as spectra are aligned in practice. A measured spectrum counts from the sample's Fermi level, and so lies several eV lower, so it's the distances between the lines here, the substrate's included, that compare with one. A shift is this line less the other, so that a positive one is a higher binding energy. Its initial-state part is the change in the depth of the shell's Kohn–Sham level without a hole, and its final-state part is the rest, which is negative where the hole is better screened. Satellites, multiplets and vibrations are left out.", "method": "Plane-wave PAW DFT in VASP 6.6.1, in r²SCAN, HSE06 and PBEsol, all on that one structure, with a cutoff of 450 eV, real-space projectors, Gaussian smearing of 0.05 eV, the Γ point, and the Coulomb kernel cut off across the vacuum. The PAW files are O, Si_GW, H, F and C. Each energy is the difference of two self-consistent total energies, with and without the hole (ΔSCF). The hole is spherical and has no spin, and the rest of the core is frozen. The runs have no spin. The electron leaves the slab. Our own classical correction turns the thin slab, with a hole in every cell, into a thick solid with one hole. It treats the hole as a charge in a layered dielectric (after Komsa and Pasquarello, Phys. Rev. Lett. 110, 095505, 2013), whose permittivity is the slab's own answer to a field in r²SCAN. With a hole the bands' fillings are held, with few or no empty bands, so VASP's warnings of too few bands and of their order are expected. The energy is minimised until a step gains under 3 meV, or for at most 16 steps (twice, if those still gain over 30), in PBEsol from the ground state's orbitals, and then in each other functional from the last one's. That aims at the state which grows out of the ground state, though where the hole pulls an empty level down, electrons can drift into it. Charges are Bader's, from critic2, and count the hole's own. They're only a rough guide to a shift, since a hole makes its atom's basin swell, and the border between two atoms of one element moves easily. So a species' gain of Bader electrons overstates what the hole draws from the slab, most of all where its atom is bonded to the surface. A bond here is a distance within about 0.4 Å of the sum of two covalent radii.", "scale": "The calculation gives only differences, so each functional is made to match one measured line of each element, which no shift depends on: C 1s at 290.84 eV in CH4 gas (as given by Wang and Chong, 2025); F 1s at 694.31 eV in HF gas (as given by Beach, 1985); O 1s at 539.9 eV in H2O gas (as given by Ozaki et al., 2016); Si 2p3/2 at 107.1 eV in SiH4 gas (our estimate from the 107.3 eV that Ozaki et al., 2016 give for Si 2p, which we take for the doublet's centre).", "known_errors": "Our lab check was on OH, water and small molecules on oxides, half of them on TiO₂. r²SCAN missed 14 measured shifts between two lines of one element in one sample by 0.30 eV on average, or 11% of their mean size (HSE06 by 0.31 eV and PBEsol by 0.29 eV), and by 1.1 at most, and had the right sign in 14 of the 14 of 0.2 eV or more. It missed 4 distances between lines of unlike elements by 0.34 eV on average, or 0.16% (HSE06 by 0.26 eV and PBEsol by 0.53 eV), and by 0.5 at most. That met our own marks. It had no case like this one, with such a species on this sort of substrate, so these values' errors may be larger. On the molecules by which we chose the PAW files, r²SCAN's shifts differed on average from those of all-electron PySCF, whose whole core relaxes, by 0.05 eV for C (1%; 10 molecules; 0.03 eV in the final-state part alone), 0.03 eV for F (3%; 8 molecules; 0.01 eV in the final-state part alone), 0.03 eV for O (2%; 8 molecules; 0.05 eV in the final-state part alone) and 0.18 eV for Si (7%; 6 molecules; 0.11 eV in the final-state part alone). In tests on a few insulators and semiconductors, a line moved by 0.03 eV on average and 0.16 at most with the holes twice as far apart, at the same coverage (21 holes, in PBEsol); by 0.03 eV on average and 0.10 at most with a thicker slab (9 holes, in PBEsol); by 0.01 eV on average and 0.08 at most with a finer k-mesh (15 holes, in PBEsol); by 0.03 eV on average and 0.13 at most with a cutoff of 600 eV and exact projectors (9 holes, in r²SCAN). Between our thin slabs of one compound, the distance of the substrate's own lines from each other varies by up to about 0.4 eV (0.7 in SrTiO₃). No shift of a surface species from a free molecule was checked against measurements, and such a one also has the error of the face's vacuum level. The lines are for this coverage, and include the field of the species in the other cells. In three PBEsol tests outside metals, a quarter of the coverage moved a line by 0.14 to 0.37 eV, or 14 to 27% of the species' change to the vacuum level. A line also depends on its structure: bonds 0.02 Å shorter moved one molecule's Hf 4f by 0.22 eV.", "substrate": {"about": "Its own lines are of a hole on one atom near the clean slab's middle, which is only 5 Å under its outermost atoms, moved by their initial-state shifts to the mean of that element's atoms there.", "binding_energy_eV": {"Si 2p3/2": {"r²SCAN": 108.81, "HSE06": 108.85, "PBEsol": 108.57}, "O 1s": {"r²SCAN": 538.17, "HSE06": 538.16, "PBEsol": 538.18}}, "standard_deviation_of_those_atoms'_levels_in_r²SCAN_eV": {"Si": 0.18, "O": 0.16}, "electronic_permittivity_in_the_slab's_middle_in_r²SCAN": 2.3, "change_of_the_vacuum_level_from_the_clean_face's_in_r²SCAN_eV": 0.06}, "lines": [{"line": "C 1s", "atom": "C1", "which_is": "C in C4F6, bonded to 2 F and C, and to O of the surface", "atoms_like_it_with_itself": 1, "bond_lengths_ang": {"F": [1.36, 1.36], "C": [1.55], "surface O": [1.35]}, "height_over_the_clean_face's_outermost_heavy_atom_ang": -0.5, "binding_energy_eV": {"r²SCAN": 297.29, "HSE06": 297.57, "PBEsol": 297.08}, "shifts": [{"from": "free C4F6's C bonded to 2 F and C", "eV": {"r²SCAN": 1.2, "HSE06": 1.3, "PBEsol": 1.12}, "initial-state_part_in_r²SCAN_eV": 1.64, "final-state_part_in_r²SCAN_eV": -0.44}], "in_r²SCAN": {"bader_charge_without_and_with_the_hole_e": [1.84, 0.8], "species'_gain_of_bader_electrons_with_the_hole": 0.71, "correction_for_the_hole's_images_already_included_eV": 2.3}}, {"line": "F 1s", "atom": "F2", "which_is": "F in C4F6, bonded to C", "atoms_like_it_with_itself": 4, "bond_lengths_ang": {"C": [1.36]}, "height_over_the_clean_face's_outermost_heavy_atom_ang": 0.0, "binding_energy_eV": {"r²SCAN": 693.16, "HSE06": 693.19, "PBEsol": 693.09}, "shifts": [{"from": "free C4F6's F bonded to C (the weighted mean of 6 such atoms, at 694.24 eV in r²SCAN, which lie from 693.71 to 694.79)", "eV": {"HSE06": -1.11, "PBEsol": -1.13}, "initial-state_part_in_r²SCAN_eV": -0.27, "final-state_part_in_r²SCAN_eV": -0.82}], "in_r²SCAN": {"bader_charge_without_and_with_the_hole_e": [-0.67, 0.06], "species'_gain_of_bader_electrons_with_the_hole": 0.2, "range_of_the_like_atoms'_initial-state_shifts_from_this_one_eV": [-0.48, 0.08], "correction_for_the_hole's_images_already_included_eV": 2.31}}, {"line": "F 1s", "atom": "F3", "which_is": "F in C4F6, bonded to C", "atoms_like_it_with_itself": 2, "bond_lengths_ang": {"C": [1.31]}, "height_over_the_clean_face's_outermost_heavy_atom_ang": 2.4, "binding_energy_eV": {"r²SCAN": 694.19, "HSE06": 694.21, "PBEsol": 694.14}, "shifts": [{"from": "free C4F6's F bonded to C (the mean of 4 such atoms, at 694.78 eV in r²SCAN)", "eV": {"r²SCAN": -0.59, "HSE06": -0.62, "PBEsol": -0.62}, "initial-state_part_in_r²SCAN_eV": -0.08, "final-state_part_in_r²SCAN_eV": -0.51}], "in_r²SCAN": {"bader_charge_without_and_with_the_hole_e": [-0.65, 0.08], "species'_gain_of_bader_electrons_with_the_hole": 0.13, "correction_for_the_hole's_images_already_included_eV": 2.56}}, {"line": "C 1s", "atom": "C4", "which_is": "C in C4F6, bonded to F and 2 C, and to Si of the surface", "atoms_like_it_with_itself": 1, "bond_lengths_ang": {"F": [1.41], "C": [1.49, 1.55], "surface Si": [1.91]}, "height_over_the_clean_face's_outermost_heavy_atom_ang": 0.0, "binding_energy_eV": {"r²SCAN": 293.31, "HSE06": 293.53, "PBEsol": 293.29}, "shifts": [{"from": "free C4F6's C bonded to 2 C and F", "eV": {"r²SCAN": -0.85, "HSE06": -0.8, "PBEsol": -0.8}, "initial-state_part_in_r²SCAN_eV": 0.21, "final-state_part_in_r²SCAN_eV": -1.06}], "in_r²SCAN": {"bader_charge_without_and_with_the_hole_e": [0.04, -0.62], "species'_gain_of_bader_electrons_with_the_hole": 0.27, "correction_for_the_hole's_images_already_included_eV": 2.34}}, {"line": "C 1s", "atom": "C5", "which_is": "C in C4F6, bonded to 2 C and F", "atoms_like_it_with_itself": 1, "bond_lengths_ang": {"C": [1.33, 1.49], "F": [1.35]}, "height_over_the_clean_face's_outermost_heavy_atom_ang": 1.4, "binding_energy_eV": {"r²SCAN": 293.35, "HSE06": 293.51, "PBEsol": 293.31}, "shifts": [{"from": "free C4F6's C bonded to 2 C and F", "eV": {"r²SCAN": -0.81, "HSE06": -0.82, "PBEsol": -0.79}, "initial-state_part_in_r²SCAN_eV": -0.03, "final-state_part_in_r²SCAN_eV": -0.78}], "in_r²SCAN": {"bader_charge_without_and_with_the_hole_e": [0.71, -0.5], "species'_gain_of_bader_electrons_with_the_hole": 0.16, "correction_for_the_hole's_images_already_included_eV": 2.5}}, {"line": "C 1s", "atom": "C6", "which_is": "C in C4F6, bonded to 2 F and C", "atoms_like_it_with_itself": 1, "bond_lengths_ang": {"F": [1.31, 1.31], "C": [1.33]}, "height_over_the_clean_face's_outermost_heavy_atom_ang": 2.5, "binding_energy_eV": {"r²SCAN": 295.46, "HSE06": 295.64, "PBEsol": 295.31}, "shifts": [{"from": "free C4F6's C bonded to 2 F and C", "eV": {"r²SCAN": -0.64, "HSE06": -0.63, "PBEsol": -0.66}, "initial-state_part_in_r²SCAN_eV": -0.05, "final-state_part_in_r²SCAN_eV": -0.59}], "in_r²SCAN": {"bader_charge_without_and_with_the_hole_e": [1.17, 0.27], "species'_gain_of_bader_electrons_with_the_hole": 0.16, "correction_for_the_hole's_images_already_included_eV": 2.5}}, {"line": "O 1s", "atom": "O7", "which_is": "surface O bonded to Si, and to C of the species", "atoms_like_it_with_itself": 1, "bond_lengths_ang": {"Si": [1.65], "species C": [1.35]}, "height_over_the_clean_face's_outermost_heavy_atom_ang": -1.9, "binding_energy_eV": {"r²SCAN": 539.13, "HSE06": 539.15, "PBEsol": 539.1}, "shifts": [{"from": "the substrate's own line", "eV": {"r²SCAN": 0.96, "HSE06": 0.99, "PBEsol": 0.92}, "initial-state_part_in_r²SCAN_eV": 0.96, "final-state_part_in_r²SCAN_eV": 0.0}], "in_r²SCAN": {"bader_charge_without_and_with_the_hole_e": [-1.42, -0.8], "correction_for_the_hole's_images_already_included_eV": 2.21}}, {"line": "Si 2p3/2", "atom": "Si8", "which_is": "surface Si bonded to 3 O, and to C of the species", "atoms_like_it_with_itself": 1, "bond_lengths_ang": {"O": [1.62, 1.63, 1.65], "species C": [1.91]}, "height_over_the_clean_face's_outermost_heavy_atom_ang": -1.3, "binding_energy_eV": {"r²SCAN": 108.64, "HSE06": 108.74, "PBEsol": 108.43}, "shifts": [{"from": "the substrate's own line", "eV": {"r²SCAN": -0.17, "HSE06": -0.11, "PBEsol": -0.14}, "initial-state_part_in_r²SCAN_eV": 0.07, "final-state_part_in_r²SCAN_eV": -0.24}], "in_r²SCAN": {"bader_charge_without_and_with_the_hole_e": [3.11, 2.97], "correction_for_the_hole's_images_already_included_eV": 2.23}}], "agreement_of_the_functionals": {"shifts_whose_sign_they_agree_on": 8, "shifts_whose_sign_they_disagree_on": 0, "their_mean_span": "0.06 eV, or 8% of the shifts' mean size"}, "clean_face's_top_atoms'_binding_energies_in_r²SCAN_eV": ["O bonded to H and Si, 0.3 Å deep: 538.64", "Si bonded to 4 O, 1.1 Å deep: 109.34", "O bonded to 2 Si, 1.6 Å deep: 537.91"], "structure": {"about": "In Å, with z along the outward normal. The atoms with lines are numbered, and the rest of the species and the slab's nearest atoms follow.", "cell_ang": [[12.048, 0.0, 0.0], [-0.184, 12.041, 0.0], [0.0, 0.0, 24.0]], "atoms": ["C1 0.00 0.00 0.00", "F2 -0.83 -0.92 0.56", "F3 1.19 1.40 2.96", "C4 -0.44 1.40 0.49", "C5 -0.89 1.41 1.90", "C6 -0.12 1.43 2.99", "O7 -0.06 -0.14 -1.34", "Si8 -1.71 2.15 -0.73", "F 1.25 -0.25 0.47", "F 0.69 2.22 0.36", "F -2.23 1.42 2.08", "F -0.59 1.50 4.21", "O -2.28 3.58 -0.24", "O -0.71 2.57 -1.94", "Si 1.00 -0.34 -2.59", "O -3.03 1.16 -0.82", "O 0.06 -0.74 -3.84", "O 1.77 1.04 -2.88", "O 2.06 -1.51 -2.26", "O 1.45 -2.90 -0.14", "H -2.92 -2.86 0.29", "Si -3.66 4.28 -0.74", "Si 2.74 -2.31 -1.01", "O -2.89 2.35 -3.44", "O 3.91 -1.27 -0.47", "Si -4.66 1.45 -1.07", "O -2.48 -0.24 -3.27", "Si -0.45 3.41 -3.31", "O -4.79 3.04 -0.56", "Si -1.47 -1.19 -4.11"]}, "run_times": ["the ground state of a slab in VASP, in PBEsol and then r²SCAN and then HSE06, with its answer to a field (105 atoms): 1,582 s on 16 vCPUs (AMD EPYC).", "a core hole of a slab in VASP, in PBEsol and then r²SCAN and then HSE06, 8 runs (105 atoms): 546 to 858 s each on 16 vCPUs (AMD EPYC, Intel Xeon)."]}